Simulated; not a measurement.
{"formula": "Y2FeAl4Ge2", "space_group": "I4/mmm", "property": "magnetocrystalline anisotropy and orbital moments", "method": {"name": "r²SCAN with spin–orbit coupling, in the projected form, by second variation, summed by tetrahedra", "program": "dft", "known_error": "On 20 ferromagnetic metals in our tests, given their measured structures and orders, it had the measured easy direction for 16 and the anisotropy constant within a factor of two for 10, but another order can reverse its sign. r²SCAN has no unique form for spins that can tilt. On 60 random magnets with small cells, in the DFT code but with smearing, older PAW data and coarser k-meshes, the spin–orbit part in its multicollinear form, which we trust less, differed from the projected form's by a median of 21%, and had the other sign for 6. In the projected form, second variation came within 10% of self-consistent runs for 56 of the 58 of those that had both."}, "notes": ["In the calculated order, spins are opposed in all of the Fe–Fe pairs at 4.13 Å and in none at 5.84 Å. The real crystal's pattern can be another.", "The anisotropy is for 0 K, and includes the dipolar energy. We haven't tested the orbital moments against measurements.", "The remaining notes are on the crystal's structure and ground state.", "r²SCAN can give a metal moments that are too large, or that the real one lacks, and can choose the wrong order."], "values": {"anisotropy_constant_MJ_per_m3": 0.027, "anisotropy_energy_meV_per_magnetic_atom": 0.028, "easy_axis": "[110]", "hard_axis": "c", "direction_is_clear_of_the_k_point_error": true, "orbital_moments_μB": {"spins along [110]": {"Fe": 0.038}, "spins along [1 −1 0]": {"Fe": 0.037}}}, "structure": {"cell": {"a": 4.13, "c": 19.572}, "sites": [["Y", "4e", 0, 0, 0.1835], ["Fe", "2a", 0, 0, 0], ["Al", "8g", 0, 0.5, 0.0656], ["Ge", "4e", 0, 0, 0.3364]], "relaxed_in": "r²SCAN", "starting_structure": "a calculated one from the Materials Cloud three-dimensional crystals database, as copied in the data set Massive Atomic Diversity"}, "ground_state": {"method": "r²SCAN", "program": "dft", "energy_above_hull_meV_per_atom": 0, "magnetic_order": "antiferromagnetic"}, "notes_on_the_results": {"notes": ["Spin–orbit coupling is added to the collinear state by second variation. In r²SCAN the spin moments within atomic spheres are Fe ±1.21 μB.", "The easiest direction is [110]. Spins along [1 −1 0] cost 0.0284 meV per magnetic atom more, and along c, the hardest, 0.0953. The barrier between the first two is K = 0.0272 MJ/m³, to within about 0.0082 from the k-points and how they are summed. The order has less symmetry than the crystal, and this is for the domain whose spins are reversed by the shortest step along [1 −1 1] and kept by that along [111].", "In meV per magnetic atom, the energy along [1 −1 0] less that along [110] is made of +0.0281 from spin–orbit coupling in second variation with smearing, +0.0001 from removing the smearing and +0.0001 from the dipolar fields between the atoms (without a sample's shape). Half the change in each element's spin–orbit energy is Y +0.0031, Fe +0.0183, Al +0.0006, Ge +0.0059. That splits what two elements cause together equally between them, and would add up to the first part if second order were exact.", "Orbital moments are means over a site's atoms, projected on orthogonalised (Löwdin) atomic orbitals, in second variation, and positive where parallel to the atom's spin.", "The dipolar part is summed over the spin density of the run without spin–orbit coupling. It leaves out each atom's field on itself, taking an atom to be all the points that lie nearest to it. With touching spheres as the atoms, it would be +0.0002 meV per magnetic atom, in place of +0.0001.", "In its projected form, r²SCAN sees the spin density only along the direction that is being tested, so a tilt of the spins away from that direction has no exchange field.", "The finest k-mesh has 1,512 points. The directions' energies are summed on it by tetrahedra, which have no smearing but converge more slowly with the k-mesh. The density, the spin and orbital moments and the elements' shares have a Gaussian smearing of 0.1 eV. The PAW data and the cutoff, of 561 eV, are the defaults of the DFT code."]}, "run_times": {"this_property": ["r²SCAN single point (18 atoms, 189 k-points, spin-polarised): 18 s on 8 vCPUs (Intel Xeon).", "NumPy and SciPy, dipolar sum over the spin density: 4 s on 8 vCPUs (Intel Xeon).", "r²SCAN single point with force-theorem magnetic anisotropy, continued from the converged state (18 atoms, 189 k-points, 1,512-point k-mesh for the non-self-consistent bands, spin-polarised): 3.1 min on 8 vCPUs (Intel Xeon).", "Together these used 28 vCPU-minutes."]}}